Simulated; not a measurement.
{"material": "Au on InAlP₂(110)", "family": "semiconductors under one contact", "design": {"semiconductor": "InAlP2", "face": "(110)", "contact": "Au"}, "name": "Au on InAlP₂(110)", "semiconductor": "InAlP2", "semiconductor_face": "(110)", "contact": "Au", "contact_structure": "fcc", "contact_space_group": "Fm-3m", "spin": "none, so any magnetic order is left out", "terminating_element": null, "segregated_element": null, "method": "Periodic cells of alternating semiconductor and contact, each with two interfaces and its own orientation of the contact, which takes the strain. The learned potential PET-MAD chose each cell's endings and arrangement. Our DFT code then relaxed all but the semiconductor's middle in r²SCAN (PAW, 480 eV). A barrier joins r²SCAN's Fermi level to the bulk's HSE06 band edges through the electrostatic potential in that middle, with spin–orbit coupling in the valence edge. It and the interface energy are means of the cell's two interfaces. The interface energy is against the bulk semiconductor and the strained contact, whose strain energy is the learned potential's, at the chemical potentials given, which are in the middle of any range that is left free, and against the pure element for any added atoms. That with no reservoir has each cell at the potentials that favour it least, of those that the two crystals allow with the difference between the two mixed elements held as given. A relaxation has settled once its forces are under 0.12 eV/Å and the next step promises under 0.03 eV, or once they are under 0.35 eV/Å and two steps have gained under 0.03 eV.", "check_against_measurements": {"summary": "The calculated electron barriers were compared with 84 published values, for cleanly laid metals and a few silicides on 16 semiconductors, and their difference between two semiconductors under one contact was 0.42 eV off (root mean square), or 0.38 eV without two partly finished cases. Diamond, SiC, GaN and ZnO were then set aside, as their barriers had been 0.6 to 1.2 eV off in separate checks of changing the contact, and on the other eleven it was 0.30 eV off, against 0.58 eV for predicting none, with barriers that were 0.16 eV too low on average, and nearly 0.4 eV on ZnS, ZnTe and CdTe. The difference between two contacts on one III–V crystal was worse than predicting none, and so was that between two nitrides or other such compounds on Si or Ge. On Ge, counting a later comparison, six of the seven contacts that were calculated under 0.35 eV measure 0.49 to 0.60. The ordered alloys, InAs, GaSb, AlSb, AlP, BP, BAs, BeTe, CdSe, the polar faces of CdS, compound contacts on any of these but Si and Ge, hole barriers, interface energies and the effect of changing the face are unchecked.", "properties": {"electron barrier": {"bar": "missed, with an error in a change of 0.42 eV, against a bar of 0.40 and 1.50 for predicting no change, once two partly finished cases are counted", "least_change_taken_as_resolved": "0.45 eV"}}, "failed": {"a barrier's change between two contacts on one III–V crystal": "an error in a change of 0.22 eV, against a bar of 0.40 and 0.17 for predicting no change", "a barrier's change between two nitrides or other such compounds on Si or Ge": "an error in a change of 0.36 eV, against a bar of 0.40 and 0.26 for predicting no change"}}, "notes": ["every interface is clean and at 0 K; the search lets the outer 3 to 4 Å of each crystal mix, which for a reactive metal can take up most or all of the contact, as that may be only 11 Å thick", "the search is short and can miss the lowest arrangement, and the barriers have no image lowering or band bending", "the k-mesh is shifted to leave out the zone's centre, so states at a band's very edge aren't sampled; a negative barrier means that the Fermi level lies in the band, and its size is rough", "VASP supplied the band edges' small steps from the k-mesh to the true extrema, and the spin–orbit shift", "the two mixed elements' chemical potentials differ as the energies of formation of InP and AlP do, or as nearly as the contact allows", "InAlP₂ is an ordered crystal, which stands for the alloy with equal parts"], "caution": "Some of these results are doubtful; see the notes after them.", "electron_barrier_eV": 1.38, "hole_barrier_eV": 0.86, "hse06_band_gap_eV": 2.23, "interface_energy_J_per_m2": 0.55, "interface_energy_with_no_reservoir_J_per_m2": 0.64, "values_are": "means over the cells", "cells_without_a_result": 0, "barrier_standard_error_eV": 0.07, "barrier_standard_error_is": "from the 0.14 eV by which such a contact's cells usually scatter", "chemical_potentials_against_the_elements_eV": {"In": -0.36, "Al": -1.1, "P": -0.36, "Au": 0.0}, "cells": [{"contact_face": "(100)", "contact_strains_percent": [3.2, -2.4], "area_angstrom2": 68.5, "formula": "Al18Au56In24P39", "electron_barrier_eV": 1.4, "hole_barrier_eV": 0.83, "interface_energy_J_per_m2": 0.54, "k_mesh": [6, 2, 1], "largest_force_eV_per_angstrom": 0.045, "relaxation_settled": true, "thickest_mixed_layer_angstrom": 1.5, "contact_atoms": 56, "contact_atoms_over_3.6_angstrom_from_the_semiconductors": 33, "structure_from_the_learned_potential": {"lattice_angstrom": [[0.0, 5.692, 0.0], [-12.035, 0.0, 0.0], [-3.753, -0.282, 42.136]], "species": ["Au", "Au", "Au", "Au", "Au", "Au", "Au", "Au", "Au", "In", "Au", "Au", "Au", "Au", "Au", "Au", "Au", "In", "In", "In", "P", "P", "P", "P", "P", "P", "Al", "Al", "Al", "In", "In", "In", "P", "P", "P", "Al", "P", "Al", "P", "Al", "P", "In", "In", "In", "P", "P", "P", "Al", "P", "Al", "P", "Al", "P", "In", "In", "In", "P", "P", "P", "Al", "P", "Al", "P", "Al", "P", "In", "In", "In", "P", "P", "P", "Al", "P", "Al", "P", "Al", "P", "P", "P", "P", "In", "In", "In", "Al", "Al", "Al", "P", "P", "P", "P", "P", "P", "In", "In", "In", "Au", "In", "In", "Au", "Au", "Au", "Au", "Au", "Au", "Au", "Au", "Au", "Au", "Au", "Au", "Au", "Au", "Au", "Au", "Au", "Au", "Au", "Au", "Au", "Au", "Au", "Au", "Au", "Au", "Au", "Au", "Au", "Au", "Au", "Au", "Au", "Au", "Au", "Au", "Au", "Au", "Au"], "cartesian_positions_angstrom": [[-7.192, 3.475, -16.802], [-0.97, 3.469, -16.769], [-10.101, 3.524, -16.736], [-0.921, 0.628, -16.748], [-7.231, 0.645, -16.754], [-4.064, 0.65, -16.71], [-4.06, 3.483, -16.699], [-10.095, 0.585, -16.481], [-2.359, 4.87, -14.818], [-5.885, 4.91, -14.744], [-5.763, 2.141, -14.74], [-2.344, 2.054, -14.7], [-8.685, 2.326, -14.588], [-11.522, 2.33, -14.558], [-11.602, 5.263, -14.252], [-8.656, 5.269, -14.19], [-4.118, 0.573, -13.188], [-10.02, 2.753, -12.138], [-1.999, 2.859, -12.13], [-5.977, 2.755, -12.081], [-8.005, 4.34, -12.056], [-11.996, 4.371, -12.062], [-4.017, 4.366, -11.783], [-10.02, 1.249, -10.102], [-1.982, 1.301, -10.083], [-6.036, 1.271, -10.023], [-8.028, 5.65, -10.063], [0.007, 5.669, -10.07], [-3.997, 5.718, -9.899], [-10.031, 2.818, -8.077], [-1.978, 2.838, -8.053], [-6.036, 2.854, -8.035], [-12.021, 4.404, -8.033], [-8.039, 4.398, -8.025], [-4.0, 4.372, -7.956], [-8.024, 0.0, -6.018], [-10.03, 1.294, -6.018], [-4.012, 0.0, -6.018], [-6.018, 1.294, -6.018], [-12.035, 0.0, -6.018], [-2.006, 1.294, -6.018], [-10.03, 2.846, -4.012], [-6.018, 2.846, -4.012], [-2.006, 2.846, -4.012], [-8.024, 4.398, -4.012], [-4.012, 4.398, -4.012], [-12.035, 4.398, -4.012], [-8.024, 0.0, -2.006], [-10.03, 1.294, -2.006], [-4.012, 0.0, -2.006], [-6.018, 1.294, -2.006], [-12.035, 0.0, -2.006], [-2.006, 1.294, -2.006], [-10.03, 2.846, 0.0], [-6.018, 2.846, 0.0], [-2.006, 2.846, 0.0], [-8.024, 4.398, 0.0], [-4.012, 4.398, 0.0], [-12.035, 4.398, 0.0], [-8.024, 0.0, 2.006], [-10.03, 1.294, 2.006], [-4.012, 0.0, 2.006], [-6.018, 1.294, 2.006], [-12.035, 0.0, 2.006], [-2.006, 1.294, 2.006], [-10.03, 2.846, 4.012], [-6.018, 2.846, 4.012], [-2.006, 2.846, 4.012], [-8.024, 4.398, 4.012], [-4.012, 4.398, 4.012], [-12.035, 4.398, 4.012], [-8.024, 0.0, 6.018], [-10.03, 1.294, 6.018], [-4.012, 0.0, 6.018], [-6.018, 1.294, 6.018], [-12.035, 0.0, 6.018], [-2.006, 1.294, 6.018], [-8.042, 4.348, 7.937], [-3.992, 4.373, 7.977], [-0.016, 4.398, 8.032], [-6.009, 2.837, 8.052], [-10.061, 2.814, 8.081], [-2.002, 2.802, 8.106], [-8.024, 5.654, 9.889], [-4.004, 5.643, 9.978], [-0.024, 5.682, 10.048], [-6.02, 1.238, 10.023], [-10.034, 1.255, 10.114], [-2.022, 1.289, 10.183], [-7.977, 4.227, 11.744], [-4.011, 4.278, 11.901], [-0.024, 4.327, 11.987], [-5.96, 2.687, 12.157], [-10.037, 2.803, 12.188], [-2.026, 2.735, 12.356], [-4.721, 0.266, 13.364], [-7.912, 0.299, 13.52], [-0.067, 5.411, 14.346], [-9.886, 1.706, 14.685], [-0.547, 2.419, 14.773], [-6.176, 1.921, 14.948], [-2.808, 4.753, 15.018], [-3.218, 1.954, 14.958], [-9.515, 4.463, 15.188], [-6.313, 4.634, 15.311], [-10.917, 0.302, 17.09], [-4.665, 0.389, 17.078], [-1.709, 0.433, 17.142], [-7.874, 3.088, 17.047], [-10.95, 3.096, 17.101], [-4.719, 3.208, 17.104], [-7.942, 0.335, 17.103], [-1.793, 3.271, 17.195], [-6.33, 1.735, 19.115], [-3.328, 1.776, 19.223], [-0.299, 1.76, 19.231], [-9.331, 1.725, 19.172], [-6.321, 4.592, 19.122], [-3.33, 4.629, 19.213], [-0.272, 4.608, 19.238], [-9.331, 4.555, 19.172], [-4.851, 0.326, 21.256], [-1.821, 0.336, 21.263], [-10.805, 0.322, 21.284], [-7.816, 0.309, 21.245], [-4.863, 3.171, 21.25], [-1.825, 3.185, 21.258], [-10.799, 3.159, 21.277], [-7.812, 3.157, 21.247], [-3.301, 4.61, 23.313], [-0.338, 4.614, 23.316], [-9.322, 4.6, 23.348], [-6.32, 4.596, 23.351], [-3.294, 1.751, 23.334], [-0.361, 1.752, 23.312], [-9.31, 1.746, 23.358], [-6.312, 1.742, 23.339]]}, "structure_relaxed_in_r2scan": {"lattice_angstrom": [[0.0, 5.692, 0.0], [-12.035, 0.0, 0.0], [-3.735, -0.255, 42.0]], "species": ["Au", "Au", "Au", "Au", "Au", "Au", "Au", "Au", "Au", "In", "Au", "Au", "Au", "Au", "Au", "Au", "Au", "In", "In", "In", "P", "P", "P", "P", "P", "P", "Al", "Al", "Al", "In", "In", "In", "P", "P", "P", "Al", "P", "Al", "P", "Al", "P", "In", "In", "In", "P", "P", "P", "Al", "P", "Al", "P", "Al", "P", "In", "In", "In", "P", "P", "P", "Al", "P", "Al", "P", "Al", "P", "In", "In", "In", "P", "P", "P", "Al", "P", "Al", "P", "Al", "P", "P", "P", "P", "In", "In", "In", "Al", "Al", "Al", "P", "P", "P", "P", "P", "P", "In", "In", "In", "Au", "In", "In", "Au", "Au", "Au", "Au", "Au", "Au", "Au", "Au", "Au", "Au", "Au", "Au", "Au", "Au", "Au", "Au", "Au", "Au", "Au", "Au", "Au", "Au", "Au", "Au", "Au", "Au", "Au", "Au", "Au", "Au", "Au", "Au", "Au", "Au", "Au", "Au", "Au", "Au", "Au"], "cartesian_positions_angstrom": [[-7.202, 3.472, -16.796], [-0.964, 3.457, -16.768], [-10.109, 3.497, -16.725], [-0.916, 0.609, -16.726], [-7.24, 0.626, -16.75], [-4.068, 0.63, -16.688], [-4.065, 3.489, -16.683], [-10.105, 0.566, -16.447], [-2.342, 4.842, -14.806], [-5.932, 4.904, -14.694], [-5.765, 2.122, -14.764], [-2.349, 2.035, -14.739], [-8.687, 2.327, -14.592], [-11.536, 2.337, -14.547], [-11.613, 5.277, -14.211], [-8.685, 5.281, -14.144], [-4.099, 0.568, -13.2], [-10.019, 2.736, -12.154], [-1.996, 2.845, -12.161], [-5.97, 2.767, -12.093], [-8.014, 4.336, -12.036], [-11.989, 4.358, -12.048], [-4.0, 4.373, -11.775], [-10.021, 1.252, -10.098], [-1.98, 1.306, -10.086], [-6.027, 1.276, -10.029], [-8.025, 5.66, -10.046], [0.006, 5.672, -10.055], [-3.989, 5.717, -9.891], [-10.029, 2.818, -8.071], [-1.974, 2.838, -8.05], [-6.036, 2.852, -8.031], [-12.019, 4.398, -8.034], [-8.038, 4.392, -8.027], [-4.001, 4.364, -7.957], [-8.024, 0.0, -6.018], [-10.03, 1.294, -6.018], [-4.012, 0.0, -6.018], [-6.018, 1.294, -6.018], [-12.035, 0.0, -6.018], [-2.006, 1.294, -6.018], [-10.03, 2.846, -4.012], [-6.018, 2.846, -4.012], [-2.006, 2.846, -4.012], [-8.024, 4.398, -4.012], [-4.012, 4.398, -4.012], [-12.035, 4.398, -4.012], [-8.024, 0.0, -2.006], [-10.03, 1.294, -2.006], [-4.012, 0.0, -2.006], [-6.018, 1.294, -2.006], [-12.035, 0.0, -2.006], [-2.006, 1.294, -2.006], [-10.03, 2.846, 0.0], [-6.018, 2.846, 0.0], [-2.006, 2.846, 0.0], [-8.024, 4.398, 0.0], [-4.012, 4.398, 0.0], [-12.035, 4.398, 0.0], [-8.024, 0.0, 2.006], [-10.03, 1.294, 2.006], [-4.012, 0.0, 2.006], [-6.018, 1.294, 2.006], [-12.035, 0.0, 2.006], [-2.006, 1.294, 2.006], [-10.03, 2.846, 4.012], [-6.018, 2.846, 4.012], [-2.006, 2.846, 4.012], [-8.024, 4.398, 4.012], [-4.012, 4.398, 4.012], [-12.035, 4.398, 4.012], [-8.024, 0.0, 6.018], [-10.03, 1.294, 6.018], [-4.012, 0.0, 6.018], [-6.018, 1.294, 6.018], [-12.035, 0.0, 6.018], [-2.006, 1.294, 6.018], [-8.041, 4.345, 7.946], [-3.995, 4.369, 7.986], [-0.017, 4.389, 8.027], [-6.009, 2.834, 8.052], [-10.061, 2.814, 8.078], [-2.002, 2.799, 8.105], [-8.031, 5.655, 9.895], [-4.012, 5.647, 9.98], [-0.026, 5.681, 10.033], [-6.027, 1.25, 10.044], [-10.039, 1.266, 10.121], [-2.027, 1.29, 10.194], [-7.979, 4.232, 11.759], [-4.019, 4.269, 11.898], [-0.018, 4.34, 11.987], [-5.967, 2.684, 12.208], [-10.035, 2.799, 12.224], [-2.014, 2.743, 12.383], [-4.701, 0.252, 13.381], [-7.92, 0.301, 13.55], [-0.089, 5.368, 14.379], [-9.884, 1.702, 14.749], [-0.525, 2.4, 14.836], [-6.188, 1.875, 14.996], [-2.827, 4.727, 15.077], [-3.176, 1.939, 14.976], [-9.526, 4.456, 15.21], [-6.301, 4.599, 15.312], [-10.92, 0.288, 17.123], [-4.681, 0.374, 17.092], [-1.734, 0.424, 17.19], [-7.873, 3.094, 17.077], [-10.932, 3.094, 17.151], [-4.718, 3.191, 17.123], [-7.923, 0.318, 17.11], [-1.795, 3.26, 17.254], [-6.336, 1.739, 19.114], [-3.351, 1.773, 19.22], [-0.288, 1.757, 19.229], [-9.312, 1.726, 19.17], [-6.334, 4.596, 19.116], [-3.357, 4.628, 19.211], [-0.255, 4.609, 19.244], [-9.315, 4.562, 19.161], [-4.861, 0.338, 21.224], [-1.819, 0.351, 21.206], [-10.789, 0.338, 21.249], [-7.815, 0.314, 21.204], [-4.87, 3.185, 21.219], [-1.819, 3.196, 21.208], [-10.786, 3.168, 21.249], [-7.812, 3.165, 21.205], [-3.288, 4.624, 23.22], [-0.338, 4.631, 23.227], [-9.307, 4.614, 23.27], [-6.326, 4.614, 23.274], [-3.276, 1.759, 23.247], [-0.356, 1.763, 23.221], [-9.29, 1.765, 23.279], [-6.312, 1.759, 23.271]]}}, {"contact_face": "(110)", "contact_strains_percent": [-2.4, -2.7], "area_angstrom2": 45.7, "formula": "Al12Au32In15P26", "electron_barrier_eV": 1.43, "hole_barrier_eV": 0.8, "interface_energy_J_per_m2": 0.51, "rough_electron_barriers_at_the_semiconductors_upper_and_lower_faces_from_the_field_in_its_middle_eV": [1.26, 1.61], "k_mesh": [4, 4, 1], "largest_force_eV_per_angstrom": 0.052, "relaxation_settled": true, "thickest_mixed_layer_angstrom": 1.5, "contact_atoms": 32, "contact_atoms_over_3.6_angstrom_from_the_semiconductors": 15, "structure_from_the_learned_potential": {"lattice_angstrom": [[4.012, 5.692, 0.0], [-4.012, 5.692, 0.0], [0.252, -2.686, 39.604]], "species": ["Au", "Au", "Au", "Au", "Au", "Au", "Au", "Au", "Au", "Au", "In", "In", "P", "P", "P", "P", "Al", "Al", "In", "In", "P", "P", "Al", "P", "Al", "P", "In", "In", "P", "P", "Al", "P", "Al", "P", "In", "In", "P", "P", "Al", "P", "Al", "P", "In", "In", "P", "P", "Al", "P", "Al", "P", "P", "P", "In", "In", "Al", "Al", "P", "P", "P", "In", "P", "In", "Au", "Au", "Au", "Au", "In", "Au", "Au", "Au", "Au", "Au", "Au", "Au", "Au", "Au", "Au", "Au", "Au", "Au", "Au", "Au", "Au", "Au", "Au"], "cartesian_positions_angstrom": [[-0.001, 0.468, -16.505], [-0.002, 6.161, -16.497], [-0.003, 8.969, -16.41], [-0.002, 3.278, -16.413], [-2.01, 4.674, -15.006], [2.001, 4.675, -15.006], [-2.006, 7.592, -14.816], [2.008, 7.592, -14.815], [4.006, 6.013, -13.577], [-0.007, 6.013, -13.574], [-2.0, 8.46, -12.198], [2.012, 8.46, -12.198], [0.008, 4.331, -11.931], [0.008, 10.024, -11.933], [2.012, 6.966, -10.094], [-2.0, 6.966, -10.094], [0.005, 5.666, -9.991], [0.005, 11.358, -9.991], [2.008, 8.519, -8.077], [-2.004, 8.519, -8.077], [0.003, 10.077, -7.986], [0.003, 4.384, -7.986], [-4.012, 5.692, -6.018], [-2.006, 6.986, -6.018], [0.0, 5.692, -6.018], [2.006, 6.986, -6.018], [2.006, 2.846, -4.012], [-2.006, 2.846, -4.012], [0.0, 10.09, -4.012], [0.0, 4.398, -4.012], [-4.012, 5.692, -2.006], [-2.006, 6.986, -2.006], [0.0, 5.692, -2.006], [2.006, 6.986, -2.006], [2.006, 2.846, 0.0], [-2.006, 2.846, 0.0], [0.0, 10.09, 0.0], [0.0, 4.398, 0.0], [-4.012, 5.692, 2.006], [-2.006, 6.986, 2.006], [0.0, 5.692, 2.006], [2.006, 6.986, 2.006], [2.006, 2.846, 4.012], [-2.006, 2.846, 4.012], [0.0, 10.09, 4.012], [0.0, 4.398, 4.012], [-4.012, 5.692, 6.018], [-2.006, 6.986, 6.018], [0.0, 5.692, 6.018], [2.006, 6.986, 6.018], [-0.013, 10.072, 7.978], [0.004, 4.386, 8.012], [2.001, 8.535, 8.038], [-2.011, 8.504, 8.086], [-0.008, 11.38, 9.953], [0.011, 5.644, 10.041], [1.999, 6.974, 10.051], [-2.0, 6.946, 10.114], [-0.17, 10.029, 11.863], [1.961, 8.642, 11.958], [0.023, 4.385, 12.05], [-2.128, 8.34, 12.284], [-3.669, 5.914, 13.557], [0.13, 5.916, 13.836], [0.355, 8.667, 14.285], [-2.177, 7.691, 14.995], [2.743, 7.632, 15.035], [2.293, 4.785, 15.415], [-1.777, 4.774, 15.524], [0.272, 6.353, 16.73], [0.278, 3.464, 16.956], [0.257, 0.6, 16.994], [0.212, 9.136, 17.045], [-1.741, 7.703, 18.454], [2.215, 4.891, 18.529], [2.237, 7.715, 18.459], [-1.717, 4.88, 18.521], [0.252, 3.447, 20.06], [0.248, 6.309, 20.024], [0.246, 9.147, 20.05], [0.252, 0.609, 20.032], [-1.755, 4.888, 21.608], [-1.756, 7.711, 21.58], [2.256, 4.89, 21.614], [2.256, 7.711, 21.581]]}, "structure_relaxed_in_r2scan": {"lattice_angstrom": [[4.012, 5.692, 0.0], [-4.012, 5.692, 0.0], [0.231, -2.635, 39.481]], "species": ["Au", "Au", "Au", "Au", "Au", "Au", "Au", "Au", "Au", "Au", "In", "In", "P", "P", "P", "P", "Al", "Al", "In", "In", "P", "P", "Al", "P", "Al", "P", "In", "In", "P", "P", "Al", "P", "Al", "P", "In", "In", "P", "P", "Al", "P", "Al", "P", "In", "In", "P", "P", "Al", "P", "Al", "P", "P", "P", "In", "In", "Al", "Al", "P", "P", "P", "In", "P", "In", "Au", "Au", "Au", "Au", "In", "Au", "Au", "Au", "Au", "Au", "Au", "Au", "Au", "Au", "Au", "Au", "Au", "Au", "Au", "Au", "Au", "Au", "Au"], "cartesian_positions_angstrom": [[0.005, 0.445, -16.504], [0.005, 6.135, -16.484], [0.0, 8.959, -16.402], [0.005, 3.266, -16.375], [-2.025, 4.658, -14.971], [2.005, 4.66, -14.973], [-2.001, 7.571, -14.815], [2.0, 7.567, -14.813], [4.005, 6.047, -13.575], [-0.014, 6.053, -13.55], [-1.996, 8.45, -12.215], [2.006, 8.455, -12.21], [0.006, 4.329, -11.949], [0.003, 10.035, -11.945], [2.005, 6.971, -10.088], [-2.001, 6.972, -10.088], [0.002, 5.667, -9.994], [0.002, 11.369, -9.992], [2.006, 8.515, -8.066], [-2.003, 8.515, -8.066], [0.001, 10.075, -8.0], [0.001, 4.378, -7.999], [-4.012, 5.692, -6.018], [-2.006, 6.986, -6.018], [0.0, 5.692, -6.018], [2.006, 6.986, -6.018], [2.006, 2.846, -4.012], [-2.006, 2.846, -4.012], [0.0, 10.09, -4.012], [0.0, 4.398, -4.012], [-4.012, 5.692, -2.006], [-2.006, 6.986, -2.006], [0.0, 5.692, -2.006], [2.006, 6.986, -2.006], [2.006, 2.846, 0.0], [-2.006, 2.846, 0.0], [0.0, 10.09, 0.0], [0.0, 4.398, 0.0], [-4.012, 5.692, 2.006], [-2.006, 6.986, 2.006], [0.0, 5.692, 2.006], [2.006, 6.986, 2.006], [2.006, 2.846, 4.012], [-2.006, 2.846, 4.012], [0.0, 10.09, 4.012], [0.0, 4.398, 4.012], [-4.012, 5.692, 6.018], [-2.006, 6.986, 6.018], [0.0, 5.692, 6.018], [2.006, 6.986, 6.018], [-0.001, 10.074, 7.995], [0.009, 4.396, 8.032], [2.012, 8.53, 8.039], [-2.005, 8.511, 8.072], [0.02, 11.388, 9.96], [0.014, 5.67, 10.045], [2.02, 6.977, 10.061], [-1.989, 6.973, 10.111], [-0.127, 10.028, 11.891], [2.006, 8.625, 11.998], [0.034, 4.424, 12.067], [-2.114, 8.368, 12.294], [-3.687, 5.966, 13.539], [0.129, 5.894, 13.897], [0.332, 8.684, 14.292], [-2.158, 7.676, 14.981], [2.692, 7.599, 15.05], [2.306, 4.751, 15.444], [-1.789, 4.71, 15.55], [0.279, 6.312, 16.732], [0.278, 3.419, 16.986], [0.268, 0.584, 16.957], [0.209, 9.102, 17.087], [-1.74, 7.685, 18.444], [2.203, 4.891, 18.477], [2.245, 7.71, 18.451], [-1.72, 4.874, 18.479], [0.242, 3.449, 20.018], [0.246, 6.311, 19.968], [0.238, 9.155, 20.005], [0.243, 0.605, 19.977], [-1.767, 4.911, 21.521], [-1.772, 7.722, 21.531], [2.244, 4.916, 21.52], [2.249, 7.719, 21.533]]}}, {"contact_face": "(110)", "contact_strains_percent": [-2.4, -2.7], "area_angstrom2": 68.5, "formula": "Al18Au54In23P38", "electron_barrier_eV": 1.37, "hole_barrier_eV": 0.86, "interface_energy_J_per_m2": 0.57, "k_mesh": [4, 4, 1], "largest_force_eV_per_angstrom": 0.039, "relaxation_settled": true, "thickest_mixed_layer_angstrom": 2.6, "contact_atoms": 54, "contact_atoms_over_3.6_angstrom_from_the_semiconductors": 34, "structure_from_the_learned_potential": {"lattice_angstrom": [[4.012, 5.692, 0.0], [-8.024, 5.692, 0.0], [1.306, -1.123, 40.876]], "species": ["Au", "Au", "Au", "Au", "Au", "Au", "Au", "Au", "Au", "Au", "Au", "Au", "Au", "Au", "Au", "Au", "Au", "Au", "In", "In", "In", "In", "P", "P", "P", "P", "P", "P", "Al", "Al", "Al", "In", "In", "In", "P", "P", "P", "Al", "P", "Al", "P", "Al", "P", "In", "In", "In", "P", "P", "P", "Al", "P", "Al", "P", "Al", "P", "In", "In", "In", "P", "P", "P", "Al", "P", "Al", "P", "Al", "P", "In", "In", "In", "P", "P", "P", "Al", "P", "Al", "P", "Al", "P", "P", "P", "P", "In", "In", "In", "Al", "Al", "Al", "P", "P", "P", "Au", "Au", "P", "P", "In", "Au", "In", "Au", "Au", "In", "In", "Au", "Au", "Au", "Au", "Au", "Au", "Au", "Au", "Au", "Au", "Au", "Au", "Au", "Au", "Au", "Au", "Au", "Au", "Au", "Au", "Au", "Au", "Au", "Au", "Au", "Au", "Au", "Au", "Au", "Au", "Au"], "cartesian_positions_angstrom": [[-0.042, 8.752, -17.608], [-2.753, 7.907, -17.535], [-1.364, 3.97, -17.553], [1.315, 4.956, -17.507], [3.977, 5.944, -17.472], [-5.417, 6.946, -17.465], [-0.692, 6.385, -16.154], [-3.404, 5.425, -16.141], [0.571, 2.679, -15.912], [2.037, 7.259, -15.876], [-6.108, 4.626, -15.857], [-4.787, 9.428, -15.863], [-2.68, 7.901, -14.615], [0.002, 8.704, -14.596], [-5.593, 7.081, -14.434], [-1.322, 4.188, -14.452], [-0.235, 0.38, -13.985], [0.779, 6.001, -13.697], [-3.533, 5.691, -13.376], [-1.938, 2.414, -12.31], [-5.912, 8.532, -12.19], [-2.051, 8.695, -12.103], [0.02, 4.313, -12.137], [-4.024, 10.276, -12.103], [-3.858, 4.086, -11.543], [-2.026, 6.995, -10.128], [-5.986, 7.009, -10.088], [2.013, 6.901, -10.048], [-0.044, 5.639, -10.106], [-3.976, 11.376, -10.02], [-4.008, 5.699, -9.86], [-2.0, 2.819, -8.074], [-1.998, 8.507, -8.062], [-6.015, 8.545, -8.058], [-0.013, 4.401, -8.049], [-3.988, 10.08, -8.016], [-4.006, 4.362, -7.93], [-4.012, 5.692, -6.018], [-2.006, 6.986, -6.018], [-8.024, 5.692, -6.018], [-6.018, 6.986, -6.018], [0.0, 5.692, -6.018], [2.006, 6.986, -6.018], [-2.006, 8.538, -4.012], [2.006, 2.846, -4.012], [-2.006, 2.846, -4.012], [-4.012, 4.398, -4.012], [-4.012, 10.09, -4.012], [0.0, 4.398, -4.012], [-4.012, 5.692, -2.006], [-2.006, 6.986, -2.006], [-8.024, 5.692, -2.006], [-6.018, 6.986, -2.006], [0.0, 5.692, -2.006], [2.006, 6.986, -2.006], [-2.006, 8.538, 0.0], [2.006, 2.846, 0.0], [-2.006, 2.846, 0.0], [-4.012, 4.398, 0.0], [-4.012, 10.09, 0.0], [0.0, 4.398, 0.0], [-4.012, 5.692, 2.006], [-2.006, 6.986, 2.006], [-8.024, 5.692, 2.006], [-6.018, 6.986, 2.006], [0.0, 5.692, 2.006], [2.006, 6.986, 2.006], [-2.006, 8.538, 4.012], [2.006, 2.846, 4.012], [-2.006, 2.846, 4.012], [-4.012, 4.398, 4.012], [-4.012, 10.09, 4.012], [0.0, 4.398, 4.012], [-4.012, 5.692, 6.018], [-2.006, 6.986, 6.018], [-8.024, 5.692, 6.018], [-6.018, 6.986, 6.018], [0.0, 5.692, 6.018], [2.006, 6.986, 6.018], [-4.032, 10.042, 7.974], [0.005, 4.403, 8.031], [-4.003, 4.421, 8.03], [-1.989, 8.555, 8.016], [-6.042, 8.511, 8.057], [-2.002, 2.832, 8.073], [-4.058, 11.307, 9.971], [0.045, 5.735, 10.022], [-3.998, 5.718, 10.054], [-1.986, 6.994, 10.005], [-6.077, 6.947, 10.085], [2.062, 7.013, 10.12], [1.198, 2.962, 11.597], [-1.8, 3.14, 11.703], [-3.965, 9.986, 11.993], [-3.853, 4.419, 12.029], [-1.871, 8.484, 12.055], [0.014, 5.263, 12.479], [-6.543, 6.156, 12.995], [2.658, 4.104, 13.915], [-4.049, 5.773, 13.988], [1.176, 7.52, 13.964], [-0.069, 2.974, 14.148], [-1.485, 6.835, 14.156], [-3.442, 8.213, 15.512], [-6.062, 7.197, 15.507], [3.288, 6.279, 15.574], [-0.744, 9.127, 15.617], [-2.097, 4.331, 15.608], [0.61, 5.262, 15.63], [-2.745, 10.517, 17.066], [-5.395, 9.556, 17.075], [-4.084, 5.78, 17.093], [-1.413, 6.716, 17.163], [1.255, 7.661, 17.213], [-0.066, 2.892, 17.205], [0.603, 5.274, 18.703], [-3.413, 8.141, 18.662], [-2.084, 4.356, 18.729], [3.282, 6.205, 18.7], [-6.075, 7.17, 18.65], [-0.749, 9.107, 18.707], [-0.07, 2.891, 20.247], [-4.085, 5.782, 20.239], [1.265, 7.661, 20.26], [-5.417, 9.529, 20.216], [-2.744, 10.502, 20.236], [-1.413, 6.734, 20.257], [3.288, 6.191, 21.794], [-0.755, 9.125, 21.81], [0.597, 5.261, 21.757], [-6.082, 7.165, 21.786], [-3.424, 8.148, 21.796], [-2.088, 4.357, 21.798]]}, "structure_relaxed_in_r2scan": {"lattice_angstrom": [[4.012, 5.692, 0.0], [-8.024, 5.692, 0.0], [1.295, -1.136, 40.791]], "species": ["Au", "Au", "Au", "Au", "Au", "Au", "Au", "Au", "Au", "Au", "Au", "Au", "Au", "Au", "Au", "Au", "Au", "Au", "In", "In", "In", "In", "P", "P", "P", "P", "P", "P", "Al", "Al", "Al", "In", "In", "In", "P", "P", "P", "Al", "P", "Al", "P", "Al", "P", "In", "In", "In", "P", "P", "P", "Al", "P", "Al", "P", "Al", "P", "In", "In", "In", "P", "P", "P", "Al", "P", "Al", "P", "Al", "P", "In", "In", "In", "P", "P", "P", "Al", "P", "Al", "P", "Al", "P", "P", "P", "P", "In", "In", "In", "Al", "Al", "Al", "P", "P", "P", "Au", "Au", "P", "P", "In", "Au", "In", "Au", "Au", "In", "In", "Au", "Au", "Au", "Au", "Au", "Au", "Au", "Au", "Au", "Au", "Au", "Au", "Au", "Au", "Au", "Au", "Au", "Au", "Au", "Au", "Au", "Au", "Au", "Au", "Au", "Au", "Au", "Au", "Au", "Au", "Au"], "cartesian_positions_angstrom": [[-0.04, 8.752, -17.608], [-2.75, 7.915, -17.527], [-1.359, 3.974, -17.553], [1.319, 4.972, -17.496], [4.0, 5.955, -17.448], [-5.396, 6.951, -17.465], [-0.692, 6.358, -16.155], [-3.394, 5.413, -16.146], [0.588, 2.708, -15.925], [2.06, 7.236, -15.868], [-6.094, 4.599, -15.868], [-4.776, 9.435, -15.865], [-2.686, 7.874, -14.622], [0.008, 8.677, -14.618], [-5.59, 7.08, -14.458], [-1.356, 4.135, -14.461], [-0.241, 0.358, -13.983], [0.739, 6.048, -13.657], [-3.551, 5.67, -13.388], [-1.964, 2.444, -12.276], [-5.926, 8.53, -12.211], [-2.056, 8.662, -12.122], [0.0, 4.305, -12.143], [-4.031, 10.268, -12.11], [-3.88, 4.098, -11.525], [-2.019, 6.996, -10.116], [-5.989, 7.011, -10.096], [2.009, 6.892, -10.04], [-0.043, 5.626, -10.102], [-3.972, 11.375, -10.02], [-4.007, 5.713, -9.842], [-1.999, 2.817, -8.065], [-1.998, 8.506, -8.056], [-6.017, 8.538, -8.057], [-0.01, 4.393, -8.047], [-3.989, 10.076, -8.022], [-4.005, 4.359, -7.928], [-4.012, 5.692, -6.018], [-2.006, 6.986, -6.018], [-8.024, 5.692, -6.018], [-6.018, 6.986, -6.018], [0.0, 5.692, -6.018], [2.006, 6.986, -6.018], [-2.006, 8.538, -4.012], [2.006, 2.846, -4.012], [-2.006, 2.846, -4.012], [-4.012, 4.398, -4.012], [-4.012, 10.09, -4.012], [0.0, 4.398, -4.012], [-4.012, 5.692, -2.006], [-2.006, 6.986, -2.006], [-8.024, 5.692, -2.006], [-6.018, 6.986, -2.006], [0.0, 5.692, -2.006], [2.006, 6.986, -2.006], [-2.006, 8.538, 0.0], [2.006, 2.846, 0.0], [-2.006, 2.846, 0.0], [-4.012, 4.398, 0.0], [-4.012, 10.09, 0.0], [0.0, 4.398, 0.0], [-4.012, 5.692, 2.006], [-2.006, 6.986, 2.006], [-8.024, 5.692, 2.006], [-6.018, 6.986, 2.006], [0.0, 5.692, 2.006], [2.006, 6.986, 2.006], [-2.006, 8.538, 4.012], [2.006, 2.846, 4.012], [-2.006, 2.846, 4.012], [-4.012, 4.398, 4.012], [-4.012, 10.09, 4.012], [0.0, 4.398, 4.012], [-4.012, 5.692, 6.018], [-2.006, 6.986, 6.018], [-8.024, 5.692, 6.018], [-6.018, 6.986, 6.018], [0.0, 5.692, 6.018], [2.006, 6.986, 6.018], [-4.026, 10.048, 7.987], [0.002, 4.398, 8.026], [-4.0, 4.415, 8.033], [-1.989, 8.553, 8.016], [-6.04, 8.517, 8.038], [-2.0, 2.828, 8.06], [-4.053, 11.315, 9.982], [0.033, 5.72, 10.018], [-3.999, 5.722, 10.041], [-1.983, 6.997, 10.012], [-6.071, 6.961, 10.069], [2.048, 6.999, 10.108], [1.195, 2.907, 11.628], [-1.784, 3.12, 11.701], [-3.937, 10.008, 12.028], [-3.835, 4.414, 12.016], [-1.855, 8.47, 12.085], [0.043, 5.247, 12.48], [-6.575, 6.18, 13.074], [2.644, 4.099, 13.923], [-4.04, 5.816, 13.94], [1.183, 7.534, 13.969], [-0.09, 2.975, 14.205], [-1.436, 6.804, 14.201], [-3.439, 8.2, 15.506], [-6.06, 7.209, 15.564], [3.298, 6.262, 15.578], [-0.764, 9.153, 15.61], [-2.111, 4.323, 15.609], [0.628, 5.262, 15.667], [-2.746, 10.514, 17.083], [-5.386, 9.55, 17.103], [-4.078, 5.785, 17.108], [-1.401, 6.712, 17.191], [1.259, 7.665, 17.209], [-0.078, 2.899, 17.247], [0.604, 5.279, 18.712], [-3.402, 8.149, 18.659], [-2.094, 4.363, 18.723], [3.277, 6.205, 18.71], [-6.071, 7.173, 18.652], [-0.755, 9.121, 18.685], [-0.071, 2.887, 20.226], [-4.088, 5.796, 20.205], [1.259, 7.672, 20.232], [-5.42, 9.534, 20.192], [-2.745, 10.514, 20.229], [-1.422, 6.763, 20.232], [3.282, 6.183, 21.764], [-0.753, 9.142, 21.776], [0.579, 5.268, 21.707], [-6.077, 7.165, 21.744], [-3.433, 8.166, 21.751], [-2.092, 4.374, 21.742]]}}, {"contact_face": "(111)", "contact_strains_percent": [5.9, -2.4], "area_angstrom2": 91.3, "formula": "Al24Au70In30P53", "electron_barrier_eV": 1.3, "hole_barrier_eV": 0.94, "interface_energy_J_per_m2": 0.59, "k_mesh": [6, 2, 1], "largest_force_eV_per_angstrom": 0.048, "relaxation_settled": true, "thickest_mixed_layer_angstrom": 1.5, "contact_atoms": 70, "contact_atoms_over_3.6_angstrom_from_the_semiconductors": 42, "structure_from_the_learned_potential": {"lattice_angstrom": [[0.0, 5.692, 0.0], [-16.047, 0.0, 0.0], [-2.134, 2.64, 41.035]], "species": ["Au", "Au", "Au", "Au", "Au", "Au", "Au", "Au", "Au", "Au", "Au", "Au", "Au", "In", "Au", "Au", "In", "Au", "Au", "Au", "Au", "Au", "Au", "Au", "In", "In", "In", "In", "P", "P", "P", "P", "P", "P", "P", "P", "Al", "Al", "Al", "Al", "In", "In", "In", "In", "P", "P", "P", "P", "Al", "P", "Al", "P", "Al", "P", "Al", "P", "In", "In", "In", "In", "P", "P", "P", "P", "Al", "P", "Al", "P", "Al", "P", "Al", "P", "In", "In", "In", "In", "P", "P", "P", "P", "Al", "P", "Al", "P", "Al", "P", "Al", "P", "In", "In", "In", "In", "P", "P", "P", "P", "Al", "P", "Al", "P", "Al", "P", "Al", "P", "P", "P", "P", "P", "In", "In", "In", "In", "Al", "Al", "Al", "P", "Al", "P", "P", "P", "P", "P", "P", "P", "In", "In", "In", "In", "P", "Au", "Au", "Au", "Au", "Au", "Au", "Au", "Au", "Au", "Au", "Au", "Au", "Au", "Au", "Au", "Au", "Au", "Au", "Au", "Au", "Au", "Au", "Au", "Au", "Au", "Au", "Au", "Au", "Au", "Au", "Au", "Au", "Au", "Au", "Au", "Au", "Au", "Au", "Au", "Au", "Au", "Au", "Au", "Au", "Au", "Au", "Au", "Au"], "cartesian_positions_angstrom": [[-9.007, 1.338, -16.965], [-1.003, 3.156, -17.126], [-6.5, 2.868, -16.937], [-14.307, 1.582, -17.111], [-11.857, 3.072, -16.861], [-3.696, 1.415, -16.864], [-0.878, 0.344, -17.08], [-6.395, 5.664, -16.909], [-3.775, 4.308, -16.866], [-9.215, 4.224, -16.758], [-11.679, 5.888, -16.825], [-14.364, 4.493, -16.959], [-10.266, 2.356, -14.724], [-1.529, 4.721, -14.752], [-15.347, 2.882, -14.875], [-7.331, 4.144, -14.568], [-6.872, 1.271, -14.536], [-1.939, 1.887, -14.599], [-4.624, 2.845, -14.582], [-13.015, 1.512, -14.521], [-11.655, 4.846, -14.302], [-4.105, 5.727, -14.147], [-9.133, 0.34, -13.394], [-15.49, 0.488, -13.504], [-14.04, 2.746, -12.202], [-10.054, 2.652, -12.011], [-5.938, 2.973, -12.054], [-2.0, 2.868, -12.072], [-3.957, 4.536, -12.029], [-12.004, 4.264, -12.022], [-8.128, 4.323, -11.97], [-15.98, 4.42, -11.957], [-6.031, 1.319, -10.106], [-14.02, 1.289, -10.083], [-1.976, 1.319, -10.06], [-10.041, 1.204, -9.961], [-12.055, 5.63, -10.06], [-4.002, 5.754, -10.018], [-8.018, 5.671, -10.011], [-16.009, 5.699, -9.985], [-6.012, 2.835, -8.043], [-14.032, 2.822, -8.058], [-10.04, 2.848, -8.028], [-2.0, 2.863, -8.031], [-4.016, 4.416, -8.035], [-12.045, 4.392, -8.017], [-8.008, 4.384, -8.007], [-16.035, 4.393, -7.997], [-12.035, 0.0, -6.018], [-14.041, 1.294, -6.018], [-8.024, 0.0, -6.018], [-10.03, 1.294, -6.018], [-4.012, 0.0, -6.018], [-6.018, 1.294, -6.018], [-16.047, 0.0, -6.018], [-2.006, 1.294, -6.018], [-14.041, 2.846, -4.012], [-10.03, 2.846, -4.012], [-6.018, 2.846, -4.012], [-2.006, 2.846, -4.012], [-12.035, 4.398, -4.012], [-8.024, 4.398, -4.012], [-4.012, 4.398, -4.012], [-16.047, 4.398, -4.012], [-12.035, 0.0, -2.006], [-14.041, 1.294, -2.006], [-8.024, 0.0, -2.006], [-10.03, 1.294, -2.006], [-4.012, 0.0, -2.006], [-6.018, 1.294, -2.006], [-16.047, 0.0, -2.006], [-2.006, 1.294, -2.006], [-14.041, 2.846, 0.0], [-10.03, 2.846, 0.0], [-6.018, 2.846, 0.0], [-2.006, 2.846, 0.0], [-12.035, 4.398, 0.0], [-8.024, 4.398, 0.0], [-4.012, 4.398, 0.0], [-16.047, 4.398, 0.0], [-12.035, 0.0, 2.006], [-14.041, 1.294, 2.006], [-8.024, 0.0, 2.006], [-10.03, 1.294, 2.006], [-4.012, 0.0, 2.006], [-6.018, 1.294, 2.006], [-16.047, 0.0, 2.006], [-2.006, 1.294, 2.006], [-14.041, 2.846, 4.012], [-10.03, 2.846, 4.012], [-6.018, 2.846, 4.012], [-2.006, 2.846, 4.012], [-12.035, 4.398, 4.012], [-8.024, 4.398, 4.012], [-4.012, 4.398, 4.012], [-16.047, 4.398, 4.012], [-12.035, 0.0, 6.018], [-14.041, 1.294, 6.018], [-8.024, 0.0, 6.018], [-10.03, 1.294, 6.018], [-4.012, 0.0, 6.018], [-6.018, 1.294, 6.018], [-16.047, 0.0, 6.018], [-2.006, 1.294, 6.018], [-12.048, 4.344, 7.935], [-4.011, 4.399, 8.014], [-8.008, 4.389, 8.02], [-0.024, 4.408, 8.039], [-10.007, 2.836, 8.038], [-14.084, 2.834, 8.051], [-6.014, 2.83, 8.062], [-2.015, 2.823, 8.076], [-12.041, 5.692, 9.856], [-4.031, 5.69, 10.023], [-8.0, 5.626, 10.06], [-10.011, 1.216, 9.993], [-16.057, 5.681, 10.07], [-14.05, 1.269, 10.061], [-6.044, 1.285, 10.085], [-2.014, 1.301, 10.137], [-12.009, 4.189, 11.656], [-4.08, 4.393, 11.984], [-8.069, 4.345, 12.095], [-16.016, 4.439, 12.104], [-9.967, 2.654, 12.075], [-14.085, 2.764, 12.134], [-2.005, 2.888, 12.164], [-5.995, 2.703, 12.222], [-11.645, 5.398, 13.416], [-9.32, 0.258, 13.557], [-4.557, 0.376, 13.606], [-15.952, 5.638, 14.208], [-13.316, 1.134, 14.235], [-7.158, 4.423, 14.593], [-7.114, 1.532, 14.577], [-2.151, 1.634, 14.602], [-15.447, 2.785, 14.682], [-2.401, 4.465, 14.748], [-4.708, 2.856, 14.84], [-10.004, 2.544, 14.844], [-12.532, 3.838, 14.925], [-8.384, 5.727, 16.891], [-0.359, 1.283, 16.863], [-13.744, 5.487, 16.895], [-5.717, 4.355, 17.011], [-8.244, 2.861, 17.001], [-0.359, 4.199, 16.897], [-3.127, 5.796, 17.049], [-10.837, 4.133, 17.078], [-5.708, 1.447, 17.113], [-11.091, 1.242, 17.06], [-13.71, 2.588, 17.01], [-3.027, 2.923, 17.116], [-12.004, 2.709, 19.397], [-11.989, 5.542, 19.365], [-14.624, 4.135, 19.29], [-1.212, 2.791, 19.279], [-14.632, 1.279, 19.316], [-1.235, 5.644, 19.268], [-4.03, 4.278, 19.411], [-6.664, 2.813, 19.459], [-3.977, 1.428, 19.428], [-6.673, 5.65, 19.411], [-9.268, 4.192, 19.404], [-9.304, 1.341, 19.345], [-12.935, 4.176, 21.76], [-12.904, 1.326, 21.781], [-15.526, 5.634, 21.643], [-2.175, 4.291, 21.586], [-15.526, 2.769, 21.668], [-2.151, 1.444, 21.613], [-4.958, 5.61, 21.774], [-7.613, 4.141, 21.817], [-4.933, 2.758, 21.788], [-7.627, 1.287, 21.757], [-10.297, 5.552, 21.73], [-10.273, 2.678, 21.725]]}, "structure_relaxed_in_r2scan": {"lattice_angstrom": [[0.0, 5.692, 0.0], [-16.047, 0.0, 0.0], [-2.176, 2.603, 40.914]], "species": ["Au", "Au", "Au", "Au", "Au", "Au", "Au", "Au", "Au", "Au", "Au", "Au", "Au", "In", "Au", "Au", "In", "Au", "Au", "Au", "Au", "Au", "Au", "Au", "In", "In", "In", "In", "P", "P", "P", "P", "P", "P", "P", "P", "Al", "Al", "Al", "Al", "In", "In", "In", "In", "P", "P", "P", "P", "Al", "P", "Al", "P", "Al", "P", "Al", "P", "In", "In", "In", "In", "P", "P", "P", "P", "Al", "P", "Al", "P", "Al", "P", "Al", "P", "In", "In", "In", "In", "P", "P", "P", "P", "Al", "P", "Al", "P", "Al", "P", "Al", "P", "In", "In", "In", "In", "P", "P", "P", "P", "Al", "P", "Al", "P", "Al", "P", "Al", "P", "P", "P", "P", "P", "In", "In", "In", "In", "Al", "Al", "Al", "P", "Al", "P", "P", "P", "P", "P", "P", "P", "In", "In", "In", "In", "P", "Au", "Au", "Au", "Au", "Au", "Au", "Au", "Au", "Au", "Au", "Au", "Au", "Au", "Au", "Au", "Au", "Au", "Au", "Au", "Au", "Au", "Au", "Au", "Au", "Au", "Au", "Au", "Au", "Au", "Au", "Au", "Au", "Au", "Au", "Au", "Au", "Au", "Au", "Au", "Au", "Au", "Au", "Au", "Au", "Au", "Au", "Au", "Au"], "cartesian_positions_angstrom": [[-9.012, 1.356, -17.088], [-0.928, 3.221, -17.111], [-6.542, 2.999, -17.025], [-14.291, 1.594, -17.099], [-11.848, 3.105, -16.811], [-3.736, 1.352, -16.877], [-0.816, 0.385, -17.059], [-6.388, 5.791, -16.938], [-3.828, 4.242, -16.804], [-9.218, 4.241, -16.696], [-11.661, 5.922, -16.818], [-14.329, 4.503, -16.906], [-10.293, 2.196, -14.739], [-1.597, 4.755, -14.772], [-15.401, 2.836, -14.834], [-7.109, 4.455, -14.575], [-7.381, 1.581, -14.733], [-2.042, 1.938, -14.679], [-4.841, 2.65, -14.629], [-13.048, 1.464, -14.532], [-11.671, 4.763, -14.33], [-4.116, 5.694, -14.063], [-9.192, 0.238, -13.251], [-15.471, 0.413, -13.498], [-14.033, 2.712, -12.218], [-10.032, 2.646, -12.026], [-5.9, 2.866, -12.079], [-1.976, 2.874, -12.088], [-3.971, 4.484, -11.995], [-11.998, 4.248, -12.032], [-8.062, 4.266, -11.932], [-15.954, 4.399, -11.925], [-6.021, 1.29, -10.084], [-14.0, 1.283, -10.076], [-1.968, 1.308, -10.075], [-10.028, 1.191, -9.963], [-12.036, 5.617, -10.058], [-3.991, 5.733, -10.002], [-8.005, 5.641, -9.999], [-15.999, 5.698, -9.965], [-6.006, 2.833, -8.047], [-14.02, 2.82, -8.053], [-10.037, 2.838, -8.031], [-1.996, 2.852, -8.042], [-4.005, 4.401, -8.024], [-12.038, 4.381, -8.018], [-8.01, 4.368, -7.995], [-16.029, 4.381, -7.992], [-12.035, 0.0, -6.018], [-14.041, 1.294, -6.018], [-8.024, 0.0, -6.018], [-10.03, 1.294, -6.018], [-4.012, 0.0, -6.018], [-6.018, 1.294, -6.018], [-16.047, 0.0, -6.018], [-2.006, 1.294, -6.018], [-14.041, 2.846, -4.012], [-10.03, 2.846, -4.012], [-6.018, 2.846, -4.012], [-2.006, 2.846, -4.012], [-12.035, 4.398, -4.012], [-8.024, 4.398, -4.012], [-4.012, 4.398, -4.012], [-16.047, 4.398, -4.012], [-12.035, 0.0, -2.006], [-14.041, 1.294, -2.006], [-8.024, 0.0, -2.006], [-10.03, 1.294, -2.006], [-4.012, 0.0, -2.006], [-6.018, 1.294, -2.006], [-16.047, 0.0, -2.006], [-2.006, 1.294, -2.006], [-14.041, 2.846, 0.0], [-10.03, 2.846, 0.0], [-6.018, 2.846, 0.0], [-2.006, 2.846, 0.0], [-12.035, 4.398, 0.0], [-8.024, 4.398, 0.0], [-4.012, 4.398, 0.0], [-16.047, 4.398, 0.0], [-12.035, 0.0, 2.006], [-14.041, 1.294, 2.006], [-8.024, 0.0, 2.006], [-10.03, 1.294, 2.006], [-4.012, 0.0, 2.006], [-6.018, 1.294, 2.006], [-16.047, 0.0, 2.006], [-2.006, 1.294, 2.006], [-14.041, 2.846, 4.012], [-10.03, 2.846, 4.012], [-6.018, 2.846, 4.012], [-2.006, 2.846, 4.012], [-12.035, 4.398, 4.012], [-8.024, 4.398, 4.012], [-4.012, 4.398, 4.012], [-16.047, 4.398, 4.012], [-12.035, 0.0, 6.018], [-14.041, 1.294, 6.018], [-8.024, 0.0, 6.018], [-10.03, 1.294, 6.018], [-4.012, 0.0, 6.018], [-6.018, 1.294, 6.018], [-16.047, 0.0, 6.018], [-2.006, 1.294, 6.018], [-12.048, 4.344, 7.95], [-4.014, 4.396, 8.018], [-8.016, 4.382, 8.023], [-0.029, 4.4, 8.038], [-10.013, 2.83, 8.042], [-14.082, 2.834, 8.048], [-6.02, 2.834, 8.056], [-2.02, 2.822, 8.077], [-12.05, 5.671, 9.89], [-4.039, 5.711, 10.008], [-8.004, 5.627, 10.056], [-10.022, 1.208, 10.002], [-16.076, 5.701, 10.045], [-14.058, 1.265, 10.058], [-6.052, 1.296, 10.086], [-2.03, 1.32, 10.153], [-12.004, 4.164, 11.711], [-4.117, 4.394, 11.954], [-8.059, 4.351, 12.09], [-16.023, 4.427, 12.057], [-9.936, 2.647, 12.089], [-14.102, 2.746, 12.14], [-2.042, 2.913, 12.199], [-6.012, 2.691, 12.242], [-11.613, 5.366, 13.467], [-9.288, 0.282, 13.561], [-4.54, 0.298, 13.65], [-15.921, 5.625, 14.127], [-13.29, 1.11, 14.213], [-7.141, 4.403, 14.596], [-7.076, 1.52, 14.577], [-2.114, 1.612, 14.643], [-15.424, 2.735, 14.695], [-2.316, 4.44, 14.78], [-4.66, 2.82, 14.843], [-9.973, 2.554, 14.864], [-12.537, 3.814, 14.971], [-8.388, 5.762, 16.836], [-0.363, 1.262, 16.893], [-13.756, 5.487, 16.88], [-5.679, 4.348, 17.009], [-8.187, 2.902, 16.985], [-0.328, 4.194, 16.887], [-3.141, 5.805, 17.032], [-10.799, 4.149, 17.079], [-5.704, 1.436, 17.109], [-11.109, 1.252, 17.054], [-13.738, 2.573, 17.018], [-3.008, 2.935, 17.132], [-12.023, 2.735, 19.32], [-12.035, 5.554, 19.313], [-14.645, 4.142, 19.243], [-1.176, 2.783, 19.25], [-14.642, 1.27, 19.301], [-1.239, 5.633, 19.245], [-4.038, 4.273, 19.38], [-6.616, 2.819, 19.418], [-3.976, 1.407, 19.395], [-6.656, 5.655, 19.373], [-9.215, 4.236, 19.332], [-9.268, 1.374, 19.238], [-12.978, 4.19, 21.662], [-12.888, 1.338, 21.717], [-15.538, 5.629, 21.595], [-2.191, 4.287, 21.504], [-15.505, 2.753, 21.6], [-2.133, 1.451, 21.542], [-4.964, 5.56, 21.749], [-7.614, 4.171, 21.7], [-4.91, 2.694, 21.743], [-7.62, 1.323, 21.649], [-10.343, 5.596, 21.577], [-10.259, 2.699, 21.534]]}}], "notes_on_the_results": {"notes": ["in 3 of its 4 cells the two crystals have mixed, so the interface isn't abrupt: the barrier there is that of the mixed layer found, and not of the contact's own crystal and face, and the interface energy includes the heat of that reaction, as far as this thin cell and short search let it go", "the search could add or remove atoms at the chemical potentials given, as if from a reservoir, and the interface energy includes what that gained; had the two crystals been their only source, with pure elements left over or the alloy's proportions shifted, the same cells would give 0.64 J/m², or less if those elements reacted in turn"]}, "run_times": ["structure search with the learned potential PET-MAD, 4 runs (85 to 177 atoms): 483 to 932 s each on 16 vCPUs (AMD EPYC).", "r²SCAN relaxation in our DFT code, 4 runs (85 to 177 atoms): 51 to 430 s each on 16 vCPUs (AMD EPYC).", "r²SCAN single point in our DFT code (137 atoms): 1,689 s on 16 vCPUs (Intel Xeon).", "r²SCAN single point in our DFT code, 2 runs (85 to 133 atoms): 100 to 283 s each on 16 vCPUs (Intel Xeon).", "r²SCAN single point in our DFT code (177 atoms): 196 s on 60 vCPUs (AMD EPYC)."]}